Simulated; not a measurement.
{"formula": "Gd3Sb5O12", "space_group": "I-43m", "property": "relaxed structure and formation energy", "method": {"name": "r²SCAN", "program": "dft", "known_error": "On oxides and halides in our tests, it missed measured formation enthalpies by 0.07 eV per atom and volumes by 1% on average. Its competing phases and elements may have used any of our builds. Put on one zero, their energies agreed within 0.13 meV per atom in nine of ten, but about one magnetic run in fifty ended in another state."}, "notes": ["A learned potential took the relaxation's first steps, and DFT finished it. No distortion of lower symmetry was looked for, except any that an order of spins or orbitals brings, so the crystal may be unstable against one.", "The values with spin–orbit coupling rest on a further run, with no atom moved and the spins started along c. All the others leave it out.", "The hull is built from a list of measured and predicted phases of these elements, in the same method. Most of those were relaxed by a learned potential and then loosely by DFT, which in a few left the potential's cell as it was.", "A label such as Sb1 counts that element's sites, in the structure's order.", "The formation energy is relative to ferromagnetic hcp Gd, rhombohedral Sb and O₂ molecules.", "Our list of phases has no other structure of this formula, so none was compared.", "The gap in r²SCAN is typically 20 to 30% too narrow, by our tests.", "r²SCAN can choose the wrong magnetic order, or give one to a crystal that really has none."], "caution": "Some of these results are doubtful; see the notes after them.", "structure": {"cell": {"a": 10.886}, "sites": [["Gd", "12d", 0.25, 0.5, 0], ["Sb", "8c", 0.244, 0.244, 0.244], ["Sb", "12e", 0.2817, 0, 0], ["O", "24g", 0.0991, 0.0991, 0.3947], ["O", "24g", 0.1389, 0.1389, 0.6628]], "relaxed_in": "r²SCAN", "before_relaxation": {"source": "a measured one from the Crystallography Open Database", "space_group": "I-43m", "cell": {"a": 10.856}, "sites": [["Gd", "12d", 0.25, 0.5, 0], ["Sb", "8c", 0.243, 0.243, 0.243], ["Sb", "12e", 0.2806, 0, 0], ["O", "24g", 0.0987, 0.0987, 0.3921], ["O", "24g", 0.1399, 0.1399, 0.6618]]}}, "values": {"formation_energy_eV_per_atom": -2.365, "energy_above_hull_meV_per_atom": 0, "cohesive_energy_eV_per_atom": 5.31, "band_gap_eV": 3.58, "gap_is_direct": false, "least_direct_gap_eV": 3.6, "density_g_per_cm3": 6.55, "volume_Å3_per_atom": 16.13, "magnetic_order": "ferrimagnetic", "kind_of_order_is_decided_in_this_method": false, "net_moment_μB_per_formula_unit": 7.0, "formation_energy_with_spin_orbit_eV_per_atom": -2.356, "band_gap_with_spin_orbit_eV": 3.57, "dimensions_of_bonding": 3, "is_polar": false, "nearest_neighbours_Å": {"Sb–O": 1.96, "Gd–O": 2.28}, "neighbours": {"Gd": "8 O (4 at 2.28 and 4 at 2.62 Å)", "Sb1": "6 O (3 at 2.01 and 3 at 2.77 Å) [SbO₃ trigonal pyramid]", "Sb2": "4 O (2 at 1.96 and 2 at 2.22 Å, the nearest two 102° apart) [SbO₄, all to one side, with angles of 80, 102 and 148°]", "O1": "2 Sb at 1.96 and 2.77 Å and 2 Gd at 2.28 Å", "O2": "2 Sb at 2.01 and 2.22 Å (138° apart) and 2 Gd at 2.62 Å"}, "shortest_distances_of_other_pairs_Å": {"Gd–Sb": 3.61, "Sb–Sb": 3.78, "Gd–Gd": 3.85}, "lowest_mixture_of_other_formulas": [{"formula": "Gd3SbO7", "space_group": "Cmcm", "share_of_atoms": 0.55, "formation_energy_eV_per_atom": -3.157, "structure_is_from": "the Materials Project"}, {"formula": "Sb2O3", "space_group": "Fd-3m", "share_of_atoms": 0.417, "formation_energy_eV_per_atom": -1.406, "structure_is_from": "the Materials Project"}, {"formula": "Sb", "share_of_atoms": 0.033}], "energy_above_that_mixture_meV_per_atom": -43}, "measured": ["Measured at an unlisted temperature: a = 10.856 Å (Marcano et al., Zeitschrift für anorganische und allgemeine Chemie 555, 176, 1987; COD 1538724). The relaxed volume is 0.8% larger. In the measured cell, the relaxed fractional coordinates put every atom within 0.03 Å of its measured place.", "Measured: volume 16.80 Å³/atom (diffraction).", "Measured: volume 15.99 Å³/atom (diffraction)."], "notes_on_the_results": {"notes": ["Through its 8 O, Gd shares edges with 4 Gd and 8 Sb. Through its 6 O, Sb1 shares edges with 6 Gd, and corners with 6 Sb (Sb–O–Sb 105 to 138°). Through its 4 O, Sb2 shares edges with 4 Gd, and corners with 4 Sb (Sb–O–Sb 105 to 138°).", "The relaxed crystal is itself among the listed phases, one from the Materials Project, and the Materials Project or the COD lists a sample in its space group.", "The magnetic order is undecided, since the lowest states are too close to rank with confidence.", "The band gap runs from the top of the valence bands at P in the majority spin to the bottom of the conduction bands at N in the other. At their nearest, the two edges' k-points lie 0.29 Å⁻¹ apart. The least direct gap within one spin lies at N."]}, "run_times": {"relaxation_and_ground_state": ["The learned potential PET-OMat, first guess at the structure, which DFT may not use (40 atoms): 13 s on 4 vCPUs (AMD EPYC).", "r²SCAN single point, 2 runs (40 atoms, 3×3×3 k-mesh, spin-polarised): 33 s (light settings) and 49 s on 4 vCPUs (AMD EPYC).", "r²SCAN single point, 11 runs (spin-polarised): from 18 s (40 atoms, 3×3×3 k-mesh, light settings) to 37 s (40 atoms, 4×4×4 k-mesh) on 16 vCPUs (AMD EPYC), summing to 4.7 min.", "r²SCAN relaxation (40 atoms, 3×3×3 k-mesh, spin-polarised, 5 steps): 32 s on 16 vCPUs (AMD EPYC).", "r²SCAN single point with band energies, 4 runs (40 atoms, spin-polarised): from 42 s (3×3×3 k-mesh, bands at 13 k-points) to 98 s (4×4×4 k-mesh, bands at 42 k-points) on 16 vCPUs (AMD EPYC), summing to 4.5 min.", "r²SCAN+SOC single point with band energies (40 atoms, 3×3×3 k-mesh, bands at 13 k-points): 2.1 min on 16 vCPUs (AMD EPYC).", "Together these used 3.2 vCPU-hours."]}}